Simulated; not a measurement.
{"formula": "Ti2Co3Ge2", "space_group": "R3m", "property": "magnetocrystalline anisotropy and orbital moments", "method": {"name": "r²SCAN with spin–orbit coupling, in the projected form, by second variation, summed by tetrahedra", "program": "dft", "known_error": "On 20 ferromagnetic metals in our tests, given their measured structures and orders, it had the measured easy direction for 16 and the anisotropy constant within a factor of two for 10, but another order can reverse its sign. r²SCAN has no unique form for spins that can tilt. On 60 random magnets with small cells, in the DFT code but with smearing, older PAW data and coarser k-meshes, the spin–orbit part in its multicollinear form, which we trust less, differed from the projected form's by a median of 21%, and had the other sign for 6. In the projected form, second variation came within 10% of self-consistent runs for 56 of the 58 of those that had both."}, "notes": ["The anisotropy is for 0 K, and includes the dipolar energy. We haven't tested the orbital moments against measurements.", "An element's sites are numbered as they come in the structure.", "The remaining notes are on the crystal's structure and ground state.", "r²SCAN puts the magnetic metals Cr, Fe and Co too low in energy beside many of their compounds, so one that has been made can seem unstable, most of all where that element is among its competing phases.", "r²SCAN can give a metal moments that are too large, or that the real one lacks, and can choose the wrong order."], "structure": {"cell": {"a": 4.026, "c": 19.64}, "sites": [["Ti", "3a", 0, 0, 0], ["Ti", "3a", 0, 0, 0.4886], ["Co", "3a", 0, 0, 0.122], ["Co", "3a", 0, 0, 0.6168], ["Co", "3a", 0, 0, 0.8714], ["Ge", "3a", 0, 0, 0.249], ["Ge", "3a", 0, 0, 0.7421]], "relaxed_in": "r²SCAN", "starting_structure": "a guess, made by putting other elements into another crystal's structure, and relaxing or resizing it with learned potentials"}, "values": {"anisotropy_constant_MJ_per_m3": 0.17, "anisotropy_energy_meV_per_magnetic_atom": 0.098, "easy_axis": "c", "direction_is_clear_of_the_k_point_error": true, "spin_magnetisation_T": 0.13, "orbital_moments_μB": {"spins along c": {"Ti1": 0.001, "Ti2": -0.007, "Co1": 0.004, "Co3": 0.021}, "spins along a": {"Ti1": -0.005, "Ti2": -0.001, "Co1": 0.009, "Co3": 0.029}}}, "ground_state": {"method": "r²SCAN", "program": "dft", "energy_above_hull_meV_per_atom": 15, "magnetic_order": "ferromagnetic"}, "notes_on_the_results": {"notes": ["Spin–orbit coupling is added to the collinear state by second variation. In r²SCAN the spin moments within atomic spheres are Ti1 −0.19, Ti2 −0.14, Co1 0.42, Co2 0.17, Co3 1.03 μB. The magnetic atoms are taken to be those of Co3.", "The easy axis is c. Spins at right angles to it, along a, cost 0.098 meV per magnetic atom more, so K = 0.171 MJ/m³, to within about 0.050 from the k-points and how they are summed.", "In meV per magnetic atom, the energy along a less that along c is made of +0.100 from spin–orbit coupling in second variation with smearing, +0.002 from removing the smearing and −0.004 from the dipolar fields between the atoms (without a sample's shape). Half the change in each element's spin–orbit energy is Ti −0.013, Co +0.093, Ge +0.019. That splits what two elements cause together equally between them, and would add up to the first part if second order were exact.", "Orbital moments are means over a site's atoms, projected on orthogonalised (Löwdin) atomic orbitals, in second variation, and positive where parallel to the atom's spin.", "The anisotropy field 2|K|/M would be 3.39 T and the hardness 3.66, but no field, magnetic hardness or energy product is given as a value where μ₀M is under 0.2 T.", "The dipolar part is summed over the spin density of the run without spin–orbit coupling. It leaves out each atom's field on itself, taking an atom to be all the points that lie nearest to it.", "In its projected form, r²SCAN sees the spin density only along the direction that is being tested, so a tilt of the spins away from that direction has no exchange field.", "The finest k-mesh has 4,000 points. The directions' energies are summed on it by tetrahedra, which have no smearing but converge more slowly with the k-mesh. The density, the spin and orbital moments and the elements' shares have a Gaussian smearing of 0.1 eV. The PAW data and the cutoff, of 561 eV, are the defaults of the DFT code."]}, "run_times": {"this_property": ["r²SCAN single point (7 atoms, 500 k-points, spin-polarised): 52 s on 4 vCPUs (Intel Xeon).", "NumPy and SciPy, dipolar sum over the spin density: 5 s on 4 vCPUs (Intel Xeon).", "r²SCAN single point with force-theorem magnetic anisotropy, continued from the converged state (7 atoms, 500 k-points, 4,000-point k-mesh for the non-self-consistent bands, spin-polarised): 5.7 min on 4 vCPUs (Intel Xeon).", "Together these used 27 vCPU-minutes."]}}